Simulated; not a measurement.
{"formula": "Ca5V3O12Cl", "space_group": "P6_3/m", "property": "refractive index and optical absorption", "method": {"name": "r²SCAN by independent particles, moved to HSE06's gap, without excitons, local fields, phonons or spin–orbit coupling", "program": "dft", "known_error": "In our tests on 54 crystals with direct gaps over 1.2 eV, it missed the refractive index measured below the gap by 3% on average, while Abbe numbers were about a quarter too high, and absorption near the edge was often only half the measured."}, "notes": ["The onsets share the error of HSE06's gap. In our tests on 35 oxides of early transition metals to which it gave over 4 eV, HSE06's gap was always wider than the measured one, mostly an edge of absorption, by 1.0 eV on average.", "The remaining notes are on the crystal's structure and ground state.", "In our tests on thirteen oxides of pentavalent V, the gap in r²SCAN was from 13% narrower than the measured one to 30% wider, and more often wider."], "values": {"refractive_index_at_long_wavelengths": 1.91, "electronic_permittivity": 3.66, "refractive_index_at_589_nm": 1.95, "refractive_index_at_589_nm_by_polarisation": {"across c": 1.96, "along c": 1.94}, "birefringence_at_long_wavelengths": 0.018, "birefringence_at_589_nm": 0.02, "abbe_number": 31, "onset_of_direct_absorption_at_1_per_μm_eV": 5.42, "onset_above_band_gap_eV": 0.04, "onset_of_direct_absorption_at_10_per_μm_eV": 5.52, "direct_absorption_at_589_nm_per_μm": 0, "efficiency_of_an_ideal_solar_cell_0.5_μm_thick_by_direct_absorption_percent": 0.0}, "structure": {"cell": {"a": 10.186, "c": 6.669}, "sites": [["Ca", "4f", "1/3", "2/3", 0.0043], ["Ca", "6h", 0.2689, 0.0354, 0.25], ["V", "6h", 0.416, 0.3847, 0.25], ["O", "6h", 0.1551, 0.6392, 0.25], ["O", "6h", 0.5314, 0.1432, 0.25], ["O", "12i", 0.0856, 0.3513, 0.5484], ["Cl", "2b", 0, 0, 0]], "relaxed_in": "r²SCAN", "starting_structure": "a calculated one from the Materials Project"}, "ground_state": {"method": "r²SCAN", "program": "dft", "energy_above_hull_meV_per_atom": 0, "magnetic_order": "none"}, "notes_on_the_results": {"notes": ["Every transition is moved up by 1.11 eV, which makes the least direct gap 5.42 eV, as in HSE06. The band gap in HSE06 is 5.39 eV, and without phonons nothing is absorbed between the two.", "The transition across r²SCAN's least direct gap, at Γ, is forbidden or nearly so: its Kane energy 2|p|²/m is under 0.01 eV. The first transition at that point whose mean Kane energy is 1 eV or more lies 0.42 eV higher. But absorption is strong just above that gap, so the transition across the least direct gap doesn't describe the edge.", "The polarisations' onsets lie close together: their spread, from where one reaches 1 per μm to where all do, is 0.03 eV.", "Up to 12 eV, the mean ε₂, smoothed by 0.1 eV, has peaks of 5.2 at 5.9 eV and 5.9 at 8.9 eV."]}, "run_times": {"this_property": ["HSE06 single point with band energies (42 atoms, 12 k-points, bands at 5 k-points): 49 s on 16 vCPUs (AMD EPYC).", "r²SCAN single point with independent-particle optics (42 atoms, 45 k-points, 375 bands, k·p interpolation between the k-points): 61 s on 16 vCPUs (AMD EPYC).", "r²SCAN single point with independent-particle optics (42 atoms, 45 k-points, 1 k-point for the optics, 153 empty bands): 29 s on 16 vCPUs (AMD EPYC).", "Together these used 37 vCPU-minutes."]}}